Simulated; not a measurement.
{"formula": "CsNaSr2Cl6", "space_group": "R3", "property": "effective masses", "method": {"name": "r²SCAN+rVV10 without spin–orbit coupling or phonons, as the bare bands' conductivity masses, averaged over each edge's carriers at 300 K", "program": "The DFT code and BoltzTraP2 26.3.1", "known_error": "We have no test on bands as narrow as its holes', whose masses depend strongly on the functional, and whose real carriers often hop as small polarons, while in our tests the electrons' masses of 12 semiconductors were 8% off HSE06's."}, "notes": ["A carrier's mass is the harmonic mean over directions.", "The distance to the next band is the least at one k-point, among the states within 0.1 eV of the edge.", "Coordinates of k are in the reciprocal axes of the conventional cell.", "The remaining notes are on the crystal's structure and ground state.", "The gap of a halide in r²SCAN+rVV10 is typically 25 to 35% too narrow, by our tests."], "structure": {"cell": {"a": 7.534, "c": 19.682}, "sites": [["Cs", "3a", 0, 0, 0], ["Na", "3a", 0, 0, 0.4593], ["Sr", "3a", 0, 0, 0.2577], ["Sr", "3a", 0, 0, 0.7717], ["Cl", "9b", 0.0083, 0.3536, 0.52], ["Cl", "9b", 0.0202, 0.5719, 0.0247]], "relaxed_in": "r²SCAN+rVV10", "starting_structure": "a calculated one from the Alexandria database"}, "values": {"electron_mass_mₑ": 0.46, "electron_masses_by_direction_mₑ": {"in the ab plane": 0.46, "along c": 0.44}, "electron_density_of_states_mass_mₑ": 0.45, "effective_density_of_conduction_states_at_300_K_per_cm3": 7.5e+18, "conduction_bottom_at": "Γ", "distance_to_the_next_conduction_band_eV": 1.11, "hole_mass_mₑ": 5.9, "hole_masses_by_direction_mₑ": {"in the ab plane": 4.6, "along c": 13}, "hole_density_of_states_mass_mₑ": 13, "effective_density_of_valence_states_at_300_K_per_cm3": 1.1e+21, "valence_top_at": "near k = (0, 0, 0.5)", "distance_to_the_next_valence_band_eV": 0.0}, "ground_state": {"method": "r²SCAN+rVV10", "program": "dft", "energy_above_hull_meV_per_atom": 79, "magnetic_order": "none"}, "run_times": {"this_property": ["r²SCAN+rVV10 single point with band energies, 2 runs (10 atoms, 3×3×3 k-mesh): 11 s (bands at 1 k-point) and 22 s (bands at 35 k-points) on 4 vCPUs (Intel Xeon).", "r²SCAN+rVV10 single point with band energies, 4 runs (10 atoms, 3×3×3 k-mesh): from 16 s (bands at 231 k-points) to 26 s (bands at 320 k-points) on 16 vCPUs (Intel Xeon), summing to 88 s.", "BoltzTraP2, band interpolation and Boltzmann transport (10 atoms, 9 bands, 493 irreducible k-points): 8 s on 4 vCPUs (AMD EPYC).", "Together these used 26 vCPU-minutes."]}}